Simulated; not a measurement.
{"formula": "K3AsO3S", "space_group": "R3c", "property": "orbital make-up of the electronic states", "method": {"name": "r²SCAN, with Löwdin's projections of the states", "program": "our DFT code", "known_error": "In our tests on 61 crystals, our DFT code and VASP agreed within 0.05 eV on a centre and 1 point on a share nine times in ten, but another choice of orbitals often changes a share by 10 to 60% of itself, and typically moves a centre by 0.1 eV, or by 0.3 for an early metal's d and 0.7 for a metal's p."}, "notes": ["Our DFT code projects the states on free atoms' orbitals, made orthogonal by Löwdin's method, and our own script averages over energy, so counts and shares are approximate.", "A shell's centre is the mean energy of the middle 80% of its filled states, over all its element's atoms, and its marks are the means around their 10% and 90% points. Its count includes its share of the bonds, so a formally empty shell has one too.", "What a shell has below the lowest energy that is counted, as in the 2s bands of N, O and F, is left out, so its count can be short.", "Energies are from the valence-band top, and states are counted down to −12 eV, or −17 for K 3p and As 4s. A shell may have gaps between its marks, so its centre is a mean and needn't be a level. Weight in a distant band can pull a mark far out, and the centre too.", "The shares of the highest filled and the lowest empty state are means over any states that are degenerate with them. Those within 0.3 eV can differ, since a flatter band nearby can outweigh that state.", "The remaining notes are on the crystal's structure and ground state.", "The gap in r²SCAN is typically 20 to 30% too narrow, by our tests."], "caution": "Some of these results are doubtful; see the notes after them.", "values": {"filled_shells": {"K 3p": {"electrons_per_atom": 6.0, "centre_eV": -11.89, "lower_mark_eV": -12.1, "upper_mark_eV": -11.7}, "As 4s": {"electrons_per_atom": 0.7, "centre_eV": -8.0, "lower_mark_eV": -11.6, "upper_mark_eV": -7.3}, "As 4p": {"electrons_per_atom": 1.5, "centre_eV": -4.14, "lower_mark_eV": -9.3, "upper_mark_eV": -3.5}, "O 2p": {"electrons_per_atom": 5.1, "centre_eV": -1.73, "lower_mark_eV": -4.5, "upper_mark_eV": -0.4}, "S 3p": {"electrons_per_atom": 4.9, "centre_eV": -0.64, "lower_mark_eV": -3.5, "upper_mark_eV": 0.0}}, "shares_within_0.3_eV_of_the_valence_band_top_percent": {"S 3p": 69, "O 2p": 28, "the rest": 3}, "shares_within_0.3_eV_of_the_conduction_band_bottom_percent": {"O 2p": 9, "S 3p": 8, "As 4s": 8, "the rest": 74}, "shares_of_the_highest_filled_state_percent": {"S 3p": 68, "O 2p": 29, "the rest": 3}, "shares_of_the_lowest_empty_state_percent": {"O 2p": 7, "S 3p": 7, "As 4s": 6, "the rest": 79}}, "structure": {"cell": {"a": 9.488, "c": 13.229}, "sites": [["K", "18b", 0.0039, 0.313, 0], ["As", "6a", 0, 0, 0.2838], ["O", "18b", 0.0095, 0.1736, 0.8248], ["S", "6a", 0, 0, 0.1172]], "relaxed_in": "r²SCAN", "starting_structure": "a calculated one, made by putting other elements into a structure from the Materials Project or the Crystallography Open Database and relaxing it with the learned potential PET-OMat"}, "ground_state": {"method": "r²SCAN", "program": "our DFT code", "energy_above_hull_meV_per_atom": 0, "magnetic_order": "none"}, "notes_on_the_results": {"notes": ["The highest energy at which K 3p holds most of the states is −11.71 eV, and the next band begins 0.30 eV above that.", "The rest of the states lies in shells that aren't named, such as most elements' outer s, or in no orbital, as between the atoms. At the conduction-band bottom it is so large that the named shells are a poor description. Most metals' empty p shells aren't projected on, so their neighbours' counts and shares take in part of that weight."]}, "run_times": {"this_property": ["Our DFT code, r²SCAN single point with density of states (16 atoms, 4×4×4 k-mesh, 8×8×8 k-mesh for the density of states): 43 s on 16 vCPUs (Intel Xeon)."]}}